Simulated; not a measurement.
{"formula": "Pa2Br5", "space_group": "P2_1/m", "property": "refractive index and optical absorption", "method": {"name": "r²SCAN+rVV10 by independent particles, moved to HSE06's gap, without excitons, local fields, phonons or spin–orbit coupling", "program": "dft", "known_error": "We have no test on magnets, and in our tests on 54 other crystals with direct gaps over 1.2 eV, it missed the refractive index measured below the gap by 3% on average."}, "notes": ["Spin–orbit coupling, which is left out, splits a partly filled f shell, and may change the gap and this spectrum markedly.", "The onsets share the error of HSE06's gap. We have no test on such magnets, and in our tests on four magnetic dioxides of actinides HSE06 missed the measured gap by 0.3 eV on average.", "Coordinates of k are in the reciprocal axes of the conventional cell.", "The remaining notes are on the crystal's structure and ground state.", "Few compounds of Pa have been made, so a missing competing phase is likelier than usual.", "A partly filled 5f shell has several states in r²SCAN, and a calculation can end in one that is up to 0.1 eV per atom above the lowest, with another gap and another ranking of the magnetic orders.", "r²SCAN puts the filled 5f levels of protactinium too high and the empty ones too low, so the real gap may be much wider than r²SCAN's, as it was by 1.5 to 2 eV in our tests of three dioxides.", "r²SCAN+rVV10 can choose the wrong magnetic order, or give one to a crystal that really has none."], "caution": "Some of these results are doubtful; see the notes after them.", "values": {"refractive_index_at_long_wavelengths": 2.92, "electronic_permittivity": 8.54, "refractive_index_at_589_nm": 2.43, "refractive_index_at_589_nm_by_polarisation": {"at 36° from c": 1.71, "at 34° from a": 2.15, "along b": 3.24}, "birefringence_at_long_wavelengths": 0.99, "birefringence_at_589_nm": 1.537, "abbe_number": null, "onset_of_direct_absorption_at_1_per_μm_eV": 1.21, "onset_above_band_gap_eV": 0.16, "onset_of_direct_absorption_at_10_per_μm_eV": 1.43, "direct_absorption_at_589_nm_per_μm": 29, "efficiency_of_an_ideal_solar_cell_0.5_μm_thick_by_direct_absorption_percent": 27.1}, "structure": {"cell": {"a": 8.134, "b": 3.771, "c": 13.34, "beta": 92.28}, "sites": [["Pa", "2e", 0.0822, 0.25, 0.1642], ["Pa", "2e", 0.614, 0.25, 0.6591], ["Br", "2e", 0.1219, 0.25, 0.3854], ["Br", "2e", 0.1679, 0.25, 0.7729], ["Br", "2e", 0.4465, 0.25, 0.1773], ["Br", "2e", 0.6442, 0.25, 0.4273], ["Br", "2e", 0.8086, 0.25, 0.9949]], "relaxed_in": "r²SCAN+rVV10", "starting_structure": "a guess, made by putting other elements into another crystal's structure, and relaxing or resizing it with learned potentials"}, "ground_state": {"method": "r²SCAN+rVV10", "program": "dft", "energy_above_hull_meV_per_atom": 65, "magnetic_order": "antiferromagnetic"}, "notes_on_the_results": {"notes": ["Every transition is moved up by 0.78 eV, which makes the least direct gap 1.21 eV, as in HSE06. The band gap in HSE06 is 1.06 eV, and without phonons nothing is absorbed between the two.", "The transition across r²SCAN+rVV10's least direct gap, at a point near k = (0.03, 0.29, −0.47), is forbidden or nearly so: its Kane energy 2|p|²/m is under 0.01 eV. No transition at that point up to 3.0 eV higher has a mean Kane energy of 1 eV.", "Some polarisation reaches 1 per μm at 1.21 eV, and at 1.39 eV all of them do, a spread of 0.17 eV. The first polarisation lies at 28° from c and the last at 27° from a, 89° apart.", "Up to 8 eV, the mean ε₂, smoothed by 0.1 eV, has peaks of 13 at 1.7 eV, 1.7 at 3.7 eV and 4.0 at 5.5 eV.", "Light of 589 nm lies above the direct gap, so the index there is the real part of a complex one, which we haven't tested and which can change fast with the wavelength. The mean index doesn't rise from 656 nm to 486, where it is 2.56 and 1.53, so it has no Abbe number.", "Sunlight (AM1.5G) offers 45.3 mA/cm² above the band gap of 1.06 eV, of which a film 500 nm thick on a mirror, with no reflection at its front, absorbs 38.7 by direct transitions. With only the radiative loss of a perfect absorber with that gap, a film's efficiency would be 27.1%. That is as uncertain as the absorption near the edge.", "The shift exceeds the gap that it corrects, so the strength of the absorption near the edge is uncertain. Where that absorption is strong, the index is uncertain too, even at long wavelengths. In a magnet one shift for all transitions is crude, and those within an ion's own shell, which colour many such crystals, are missing. Local fields would lower the index and the absorption most for light polarised perpendicular to its layers. In our tests on four layered semiconductors, that index less the one within the layers was 0.2 to 0.6 too high, so a large birefringence may be half the real one, and a small one many times too small or of the wrong sign. With Pa, spin–orbit coupling could lower the edge by anything from almost nothing to about 1.2 eV, and no value from this spectrum is corrected for that. If p, d or f levels of Pa form a band edge, spin–orbit coupling mixes them, which can brighten a weak or forbidden transition, though not one that parity forbids, and can shrink the spread between polarisations. r²SCAN+rVV10 misplaces the f levels of Pa, so the transitions from or to them are unreliable.", "The remaining notes are on the crystal's structure and ground state.", "The ground state's moments on protactinium are the spins alone, without the orbital moments that spin–orbit coupling brings. The real moments on protactinium, and their order, may be quite different, or they may vanish."]}, "run_times": {"this_property": ["HSE06 single point with band energies, 2 runs (14 atoms, 24 k-points, bands at 7 k-points, spin-polarised): 7.6 to 44 min each on 16 vCPUs (AMD EPYC).", "PBEsol+U single point, 2 runs (14 atoms, 8 k-points, spin-polarised): 23 s each on 4 vCPUs (AMD EPYC).", "PBEsol+U search for the lowest filling of the orbitals (14 atoms, 8 k-points, spin-polarised, light settings): 4.1 min on 4 vCPUs (AMD EPYC).", "r²SCAN+rVV10 single point with independent-particle optics, 2 runs (14 atoms, 100 k-points, spin-polarised): 72 s (1 k-point for the optics, 67 empty bands) and 17 min (121 empty bands, k·p interpolation between the k-points) on 16 vCPUs (AMD EPYC).", "Together these used 19 vCPU-hours."]}}